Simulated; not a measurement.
{"formula": "SrMg3Pd", "space_group": "Pm-3m", "property": "plasma frequency and Fermi velocity", "method": {"name": "r²SCAN", "program": "The DFT code and BoltzTraP2 26.3.1", "known_error": "In our tests on 28 metals, its plasma frequencies missed the measured ones by 13% in the median and were mostly too high, most of all in the magnets Fe and FeSn, at 1.7 and 2.6 times the measured."}, "notes": ["BoltzTraP2 interpolated the bands from 168 irreducible k-points. The sums over the Fermi surface are at 300 K, without spin–orbit coupling. The plasma frequency is Drude's, unscreened. All electrons are taken to have one mean free path λ, which isn't calculated. Correlations that make electrons heavier are left out.", "These are the figures of the magnetic order that is given, and can change much with that order."], "caution": "The crystal's structure or ground state is in some doubt; see the notes after the results.", "values": {"plasma_frequency_eV": 4.31, "rms_fermi_velocity_1e5_m_per_s": 5.55, "resistivity_times_mean_free_path_1e-16_ohm_m2": 16.5, "spin_polarisation_of_current_percent": 21}, "structure": {"cell": {"a": 5.108}, "sites": [["Sr", "1a", 0, 0, 0], ["Mg", "3c", 0, 0.5, 0.5], ["Pd", "1b", 0.5, 0.5, 0.5]], "relaxed_in": "r²SCAN", "starting_structure": "a calculated one from the Alexandria database"}, "ground_state": {"method": "r²SCAN", "program": "dft", "energy_above_hull_meV_per_atom": 73, "magnetic_order": "ferromagnetic"}, "notes_on_the_results": {"notes": ["The mean plasma frequency is 3.36 eV for the majority spin and 2.71 eV for the minority spin, which add in squares. In these sums the two spins have 0.41 and 0.21 states per eV and atom, with root-mean-square velocities of 5.30 and 6.01 × 10⁵ m/s. With one relaxation time, the current's spin polarisation is 21%, in favour of the majority spin.", "The remaining notes are on the crystal's structure and ground state.", "DFT often gives a metal weak moments that the real one lacks, so this one's may not be real."]}, "run_times": {"this_property": ["r²SCAN single point with band energies, 2 runs (5 atoms, 686 k-points, spin-polarised): 34 s (bands at 35 k-points) and 40 s (bands at 70 k-points) on 4 vCPUs (Intel Xeon).", "r²SCAN single point with band energies, 3 runs (5 atoms, 686 k-points, spin-polarised): from 13 s to 20 s (both of those: bands at 320 k-points) on 16 vCPUs, summing to 47 s.", "BoltzTraP2, band interpolation and Boltzmann transport, 3 runs (5 atoms, 10 bands): from 13 s (35 irreducible k-points) to 15 s (168 irreducible k-points) on 4 vCPUs (AMD EPYC), summing to 41 s.", "Together these used 20 vCPU-minutes."]}}